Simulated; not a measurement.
{"formula": "Tl3Y3NpS8", "space_group": "R-3m", "property": "refractive index and optical absorption", "method": {"name": "r²SCAN+rVV10 by independent particles, moved to HSE06's gap, without excitons, local fields, phonons or spin–orbit coupling", "program": "dft", "known_error": "We have no test on magnets, and in our tests on 54 other crystals with direct gaps over 1.2 eV, it missed the refractive index measured below the gap by 3% on average."}, "notes": ["In a magnet one shift for all transitions is crude, and those within an ion's own shell, which colour many such crystals, are missing. With Tl and Np, spin–orbit coupling could lower the edge by anything from almost nothing to about 1.2 eV, and no value from this spectrum is corrected for that. If p, d or f levels of Tl and Np form a band edge, spin–orbit coupling mixes them, which can brighten a weak or forbidden transition, though not one that parity forbids, and can shrink the spread between polarisations. r²SCAN+rVV10 misplaces the f levels of Np, so the transitions from or to them are unreliable.", "Spin–orbit coupling, which is left out, splits a partly filled f shell, and may change the gap and this spectrum markedly.", "The onsets share the error of HSE06's gap. We have no test on such magnets, and in our tests on four magnetic dioxides of actinides HSE06 missed the measured gap by 0.3 eV on average.", "The remaining notes are on the crystal's structure and ground state.", "A partly filled 5f shell has several states in r²SCAN, and a calculation can end in one that is up to 0.1 eV per atom above the lowest, with another gap and another ranking of the magnetic orders.", "The ground state's moments on neptunium are the spins alone, without the orbital moments that spin–orbit coupling brings. The real moments on neptunium, and their order, may be quite different, or they may vanish.", "r²SCAN puts the filled 5f levels of neptunium too high and the empty ones too low, so the real gap may be much wider than r²SCAN's.", "r²SCAN+rVV10 can choose the wrong magnetic order, or give one to a crystal that really has none."], "caution": "Some of these results are doubtful; see the notes after them.", "structure": {"cell": {"a": 7.977, "c": 22.415}, "sites": [["Tl", "9d", 0.5, 0, 0.5], ["Y", "9e", 0.5, 0, 0], ["Np", "3a", 0, 0, 0], ["S", "6c", 0, 0, 0.2671], ["S", "18h", 0.1641, 0.8359, 0.0656]], "relaxed_in": "r²SCAN+rVV10", "starting_structure": "a calculated one from the Alexandria database"}, "values": {"refractive_index_at_long_wavelengths": 2.44, "electronic_permittivity": 5.94, "refractive_index_at_589_nm": 2.6, "refractive_index_at_589_nm_by_polarisation": {"across c": 2.6, "along c": 2.59}, "birefringence_at_long_wavelengths": 0.003, "birefringence_at_589_nm": 0.015, "abbe_number": null, "onset_of_direct_absorption_at_1_per_μm_eV": 2.43, "onset_above_band_gap_eV": 0.59, "onset_of_direct_absorption_at_10_per_μm_eV": 3.46, "direct_absorption_at_589_nm_per_μm": 0.0073, "efficiency_of_an_ideal_solar_cell_0.5_μm_thick_by_direct_absorption_percent": 7.5}, "ground_state": {"method": "r²SCAN+rVV10", "program": "dft", "energy_above_hull_meV_per_atom": 19, "magnetic_order": "antiferromagnetic"}, "notes_on_the_results": {"notes": ["Every transition is moved up by 0.77 eV, which makes the least direct gap 2.01 eV, as in HSE06. The band gap in HSE06 is 1.84 eV, and without phonons nothing is absorbed between the two.", "The transition across r²SCAN+rVV10's least direct gap is forbidden or nearly so: its Kane energy 2|p|²/m is under 0.01 eV. The first transition at that point whose mean Kane energy is 1 eV or more lies 1.35 eV higher.", "Direct absorption that is under 1 per μm, but can still matter in a thick piece, begins at the least direct gap of 2.01 eV.", "Some polarisation reaches 1 per μm at 2.39 eV, and at 2.95 eV all of them do, a spread of 0.56 eV. By axis, it is first reached at 2.42 eV across c and 2.95 eV along c. In between, the strongest absorption falls back to 0.58 per μm, at 2.62 eV.", "Up to 9 eV, the mean ε₂, smoothed by 0.1 eV, has a peak of 12 at 5.7 eV.", "Light of 589 nm lies above the direct gap, so the index there is the real part of a complex one, which we haven't tested and which can change fast with the wavelength. The mean index rises by 0.1137 from 656 to 486 nm, for an Abbe number of 14.1, which doesn't count, since the crystal absorbs at or near those wavelengths.", "Sunlight (AM1.5G) offers 18.6 mA/cm² above the band gap of 1.84 eV, of which a film 500 nm thick on a mirror, with no reflection at its front, absorbs 5.4 by direct transitions. With only the radiative loss of a perfect absorber with that gap, a film's efficiency would be 7.5%.", "The order of its spins splits polarisations that the given structure makes alike, so the spread of the onsets is unsure, and the birefringence may owe something to that order."]}, "run_times": {"this_property": ["HSE06 single point with band energies, 2 runs (30 atoms, 15 k-points, bands at 5 k-points, spin-polarised): 11 to 14 min each on 32 vCPUs (Intel Xeon).", "PBEsol+U single point, 2 runs (30 atoms, 4 k-points, spin-polarised): 28 s to 2.0 min each on 4 vCPUs (Intel Xeon).", "PBEsol+U search for the lowest filling of the orbitals (30 atoms, 4 k-points, spin-polarised, light settings): 2.3 min on 4 vCPUs (Intel Xeon).", "r²SCAN+rVV10 single point with independent-particle optics, 2 runs (30 atoms, 64 k-points, spin-polarised): 4.7 min (1 k-point for the optics, 100 empty bands) and 54 min (200 empty bands, k·p interpolation between the k-points) on 16 vCPUs (Intel Xeon).", "Together these used 29 vCPU-hours."]}}